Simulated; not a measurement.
{"formula": "Zr4CoAu", "space_group": "P4/mcc", "property": "relaxed structure and formation energy", "method": {"name": "r²SCAN", "program": "our DFT code", "known_error": "On alloys and other crystals with few anions or none in our tests, it missed measured formation enthalpies by 0.05 eV per atom and volumes by 1.5% on average. Its competing phases and elements may have used any of our builds. Put on one zero, their energies agreed within 0.13 meV per atom in nine of ten, but about one magnetic run in fifty ended in another state."}, "notes": ["A learned potential took the relaxation's first steps, and DFT finished it. No distortion of lower symmetry was looked for, except any that an order of spins or orbitals brings, so the crystal may be unstable against one.", "The values with spin–orbit coupling rest on a further run, with no atom moved. All the others leave it out. In our tests on six compounds, our DFT code and VASP differed by 0.01 eV per atom on average in the coupling's effect on the formation energy.", "The hull is built from a list of measured and predicted phases of these elements, in the same method. Most of those were relaxed by a learned potential and then loosely by DFT, which in a few left the potential's cell as it was.", "In our tests the cohesive energies of 22 transition metals missed by 0.4 eV per atom on average, and a compound carries its elements' errors in proportion.", "The states at the Fermi level are averaged over about 0.1 eV.", "The formation energy is relative to ω-Zr (lower in r²SCAN than its usual form), ferromagnetic fcc Co (lower in r²SCAN than its usual form) and fcc Au.", "Our list of phases has no other structure of this formula, so none was compared.", "r²SCAN puts the magnetic metals Cr, Fe and Co too low in energy beside many of their compounds, so one that has been made can seem unstable, most of all where that element is among its competing phases. In our tests, the formation energies of CoSb, Co₂P, Zr₂Co, HfCo₂, FeGe, FeSi and Cr₃Si lay about 0.1 to 0.2 eV per atom above measured ones, but those of Pt's alloys with Cr or Fe (CrPt₃, FePt, FePt₃ and Fe₃Pt) lay about as far below."], "values": {"formation_energy_eV_per_atom": -0.289, "energy_above_hull_meV_per_atom": 67, "cohesive_energy_eV_per_atom": 5.44, "band_gap_eV": 0.0, "states_at_fermi_level_per_eV_per_atom": 0.97, "unenhanced_sommerfeld_coefficient_mJ_per_K2_per_mol_of_atoms": 2.29, "density_g_per_cm3": 8.67, "volume_Å3_per_atom": 19.81, "magnetic_order": "none", "formation_energy_with_spin_orbit_eV_per_atom": -0.307, "band_gap_with_spin_orbit_eV": 0.0, "states_at_fermi_level_with_spin_orbit_per_eV_per_atom": 1.02, "dimensions_of_bonding": 3, "is_polar": false, "nearest_neighbours_Å": {"Zr–Co": 2.7, "Au–Au": 2.76}, "neighbours": {"Zr": "2 Co at 2.70 Å, 2 Au at 2.94 Å and 11 Zr at 3.06 to 3.67 Å", "Co": "8 Zr at 2.70 Å and 2 Co at 2.76 Å", "Au": "2 Au at 2.76 Å and 8 Zr at 2.94 Å"}, "lowest_mixture_of_other_formulas": [{"formula": "Zr3Au", "space_group": "Pm-3n", "share_of_atoms": 0.667, "formation_energy_eV_per_atom": -0.375, "structure_is_from": "the Materials Project"}, {"formula": "ZrCo", "space_group": "Pm-3m", "share_of_atoms": 0.333, "formation_energy_eV_per_atom": -0.318, "structure_is_from": "the Materials Project"}], "energy_above_that_mixture_meV_per_atom": 67}, "structure": {"cell": {"a": 6.566, "c": 5.514}, "sites": [["Zr", "8m", 0.148, 0.3205, 0], ["Co", "2a", 0, 0, 0.25], ["Au", "2c", 0.5, 0.5, 0.25]], "relaxed_in": "r²SCAN", "before_relaxation": {"source": "a calculated one from the Alexandria database", "space_group": "P4/mcc", "cell": {"a": 6.611, "c": 5.497}, "sites": [["Zr", "8m", 0.1468, 0.3219, 0], ["Co", "2a", 0, 0, 0.25], ["Au", "2c", 0.5, 0.5, 0.25]]}}, "notes_on_the_results": {"notes": ["No lower state came from starting with parallel or opposed spins."]}, "run_times": {"relaxation_and_ground_state": ["The learned potential PET-OMat, first guess at the structure, which DFT may not use (12 atoms): 13 s on 4 vCPUs (AMD EPYC).", "Our DFT code, r²SCAN single point, 9 runs (12 atoms): from 12 s (180 k-points, light settings) to 44 s (180 k-points, spin-polarised, light settings) on 4 vCPUs (AMD EPYC), summing to 3.7 min.", "Our DFT code, r²SCAN single point, 4 runs (24 atoms, spin-polarised, light settings): from 25 s (90 k-points) to 57 s (100 k-points) on 16 vCPUs (AMD EPYC), summing to 2.4 min.", "Our DFT code, r²SCAN relaxation (12 atoms, 160 k-points, 5 steps): 9 s on 16 vCPUs (AMD EPYC).", "Our DFT code, r²SCAN single point with band energies (12 atoms, 180 k-points, bands at 106 k-points): 15 s on 16 vCPUs (AMD EPYC).", "Our DFT code, r²SCAN single point with density of states (12 atoms, 108 k-points, 864-point k-mesh for the density of states): 13 s on 16 vCPUs (AMD EPYC).", "Our DFT code, r²SCAN+SOC single point with density of states (12 atoms, 108 k-points, 864-point k-mesh for the density of states): 39 s on 16 vCPUs (AMD EPYC).", "Together these used 75 vCPU-minutes."]}}